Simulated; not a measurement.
{"formula": "Nb2O5", "space_group": "P1", "property": "point defect", "of": {"defect": "Cl on O's site", "site": ["O", "1a", 0.6228, 0.4037, 0.85]}, "method": {"name": "r²SCAN supercell at one k-point, searched from several starting structures in PBEsol, relaxed in VASP, given its energies by single points in our DFT code, corrected for its size, and set against HSE06's band edges", "program": "VASP 6.6.1 for the supercells' structures, with our DFT code for their energies, our DFT code for the band edges and the permittivity, and pydefect 0.10.1 for the correction", "known_error": "Twenty donors' levels were 0.15 eV from measured ones on average, but the seven deeper than 0.1 eV were 0.4 off and the worst 1.4; formation energies were 0.5 eV off for Schottky and Frenkel pairs, nearly all in halides, and a like calculation of neutral oxygen vacancies was 0.8 eV off. All those tests but the oxygen vacancies' had VASP's energies for the supercells, and not our DFT code's. The cells weren't relaxed again in our DFT code, which would usually change the energies only slightly. A capture's relaxation and emission peak are more sensitive to that."}, "notes": ["Only the nearest neighbours are listed, so longer bonds may be left out. In such a compound of Nb, HSE06's gap may be too wide as well as too narrow, and the levels' depths err with it. The edges' error also passes into the formation energies of charged states, and of those with a shallow or localised carrier.", "The remaining notes are on the crystal's structure and ground state.", "The gap in r²SCAN is typically 20 to 30% too narrow, by our tests."], "caution": "Some of these results are doubtful; see the notes after them.", "values": {"host_band_gap_eV": 3.05, "stable_charges": [1, 0], "further_charges_may_be_stable": true, "transition_levels": [{"charges": "+1/0", "above_valence_band_eV": 2.89, "below_conduction_band_eV": 0.16, "kind": "electron localised at the defect"}], "formation_energy_with_fermi_level_at_valence_band_top_eV": {"+1": -1.54, "0": 1.35}, "formation_energy_with_fermi_level_in_mid_gap_eV": -0.02, "growth_for_these_energies": {"favours_the_defect": "most", "chemical_potentials_from_elements_at_0_K_eV": {"Cl": -1.56, "O": -3.02}, "in_equilibrium_with": ["solid Nb₁₂O₂₉ from the Materials Project", "solid Nb₃O₇Cl from the Materials Project"]}, "unpaired_electrons": {"+1": 0, "0": 1}, "capture_of_a_carrier": {"charge_before": 0, "captures": "hole", "zero_phonon_line_eV": 2.89, "relaxation_energy_eV": 0.61, "mean_phonon_energy_meV": 85, "huang_rhys_factor": 7.1, "classical_barrier_to_nonradiative_capture_eV": 2.14, "emission_peak_if_radiative_eV": 2.28, "emission_width_at_300_K_eV": 0.55}}, "structure": {"cell": {"a": 3.809, "b": 14.487, "c": 15.202, "alpha": 104.89, "beta": 97.24, "gamma": 97.51}, "sites": [["Nb", "1a", 0, 0, 0], ["Nb", "1a", 0.008, 0.8072, 0.262], ["Nb", "1a", 0.0754, 0.6235, 0.5349], ["Nb", "1a", 0.1689, 0.0757, 0.2613], ["Nb", "1a", 0.2097, 0.8895, 0.5351], ["Nb", "1a", 0.3432, 0.1587, 0.5313], ["Nb", "1a", 0.423, 0.1159, 0.7341], ["Nb", "1a", 0.5553, 0.3851, 0.7303], ["Nb", "1a", 0.6019, 0.1988, 0.0042], ["Nb", "1a", 0.688, 0.651, 0.7304], ["Nb", "1a", 0.7101, 0.4674, 0.0036], ["Nb", "1a", 0.768, 0.2745, 0.2655], ["Nb", "1a", 0.8255, 0.9214, 0.733], ["Nb", "1a", 0.8357, 0.7285, -0.0005], ["Nb", "1a", 0.928, 0.5461, 0.266], ["Nb", "1a", 0.9405, 0.3532, 0.5325], ["O", "1a", 0.0117, 0.481, 0.5476], ["O", "1a", 0.0267, 0.3696, 0.6881], ["O", "1a", 0.0755, 0.1592, 0.9925], ["O", "1a", 0.0913, 0.0523, 0.1314], ["O", "1a", 0.1092, 0.9524, 0.2643], ["O", "1a", 0.1387, 0.871, 0.4155], ["O", "1a", 0.1511, 0.7612, 0.5462], ["O", "1a", 0.1703, 0.6519, 0.6942], ["O", "1a", 0.2131, 0.4517, 0.9858], ["O", "1a", 0.2555, 0.2392, 0.2746], ["O", "1a", 0.2619, 0.1178, 0.4089], ["O", "1a", 0.3082, 0.0476, 0.5731], ["O", "1a", 0.3274, 0.9517, 0.7067], ["O", "1a", 0.3563, 0.7397, 0.9881], ["O", "1a", 0.4061, 0.5345, 0.2771], ["O", "1a", 0.4386, 0.3228, 0.5587], ["O", "1a", 0.4579, 0.227, 0.6925], ["O", "1a", 0.5049, 0.1567, 0.8565], ["O", "1a", 0.5127, 0.0353, 0.9908], ["O", "1a", 0.5456, 0.8228, 0.2799], ["O", "1a", 0.5936, 0.6226, 0.571], ["O", "1a", 0.614, 0.5133, 0.7192], ["O", "1a", 0.6228, 0.4037, 0.85], ["O", "1a", 0.6622, 0.3221, 1.0011], ["O", "1a", 0.677, 0.2222, 0.134], ["O", "1a", 0.6936, 0.1153, 0.273], ["O", "1a", 0.7388, 0.905, 0.5773], ["O", "1a", 0.7534, 0.7935, 0.7177], ["O", "1a", 0.7692, 0.695, 0.8523], ["O", "1a", 0.7851, 0.5934, 0.9846], ["O", "1a", 0.8139, 0.5069, 0.1333], ["O", "1a", 0.8325, 0.3995, 0.2702], ["O", "1a", 0.8555, 0.3051, 0.4093], ["O", "1a", 0.869, 0.1975, 0.5442], ["O", "1a", 0.8972, 0.0771, 0.7213], ["O", "1a", 0.9118, 0.9694, 0.8561], ["O", "1a", 0.9329, 0.8749, 0.9952], ["O", "1a", 0.9397, 0.7677, 0.1322], ["O", "1a", 0.9814, 0.6812, 0.2809], ["O", "1a", 0.9927, 0.5796, 0.4129]], "relaxed_in": "r²SCAN", "starting_structure": "a calculated one from the Materials Project"}, "ground_state": {"method": "r²SCAN", "program": "our DFT code", "energy_above_hull_meV_per_atom": 0, "magnetic_order": "none"}, "notes_on_the_results": {"notes": ["Charges from +1 to −1 were calculated, in a supercell of 168 atoms whose images lie 11.4 Å apart. There, at one mean-value k-point, away from Γ, VASP relaxed twelve defect structures with PBEsol, and then, with r²SCAN, the best at each charge that the defect held. A relaxation stops, often at its first step in the second functional, once it is predicted to gain under 4 meV more in the first or 8 meV in the second, and that gain is counted. One that runs out of steps may have up to 50 meV left. The size correction (after Kumagai and Oba) uses a static permittivity of 25 to 42 by axis. Of three sites it is on the one that is lowest at a charge of +1, by 0.40 and 2.57 eV in PBEsol. Its other charges were started only there, and on another site its levels may differ. Of the 40 sites that O has, only three were calculated.", "Aligned by the mean electrostatic potential, HSE06's valence-band top lies 0.64 eV below r²SCAN's, and its conduction-band bottom 0.26 eV above r²SCAN's, whose gap is 2.15 eV with the supercell's settings. Unless it is said below, a deep level stays put while those edges move, so its depth changes by that edge's shift.", "The formation energies and levels are from single points in our DFT code with r²SCAN, at the same k-point, on the structures that VASP relaxed: the perfect cell's and the defect's at a charge of +1, and also as the trapped electron distorts it. The elements' energies are our DFT code's too, as the chemical potentials are. The structures, the spins, the orbitals that decide which states count and the relaxation that follows a capture are VASP's. So are r²SCAN's own gap and band edges above, and the energy by which the perfect crystal traps a carrier, which therefore compares only roughly with the energies here.", "At the level (+1/0) the electron is localised on a single Nb (one with 1 Cl and 5 O neighbours). Its energy is taken from the orbital that it fills, in the distorted cell with that orbital empty, since r²SCAN would spread it out, and moves with the conduction-band bottom from r²SCAN to HSE06. It isn't known whether the defect can turn negative, since no starting structure put a second electron into the first one's distortion.", "At a charge of +1, it has 2 Nb at 2.25 to 2.66 Å and 1 O at 2.74 Å, where O had 2 Nb at 1.75 to 2.24 Å and 1 O at 2.84 Å, and lies 0.6 Å off the site. At a charge of 0 the defect has the localised electron. 63% of its orbital is on one Nb. The Nb's 5 bonds to O, of 1.82 to 2.25 Å, change by between −0.01 and +0.08 Å, and its bond to Cl, of 2.25 Å, lengthens by 0.07 Å.", "At a charge of 0 the defect can capture a hole from the valence-band top, which frees 2.89 eV. The atoms then move, by 2.4 amu^½ Å in mass-weighted distance, and give 0.61 eV to phonons, so the emission peaks at 2.28 eV. Of that relaxation, 0.23 eV is the correction for the cell's size, mostly for the ions' polarisation beyond it. The motion and its forces are only those within the cell. By the forces that set off that motion, the phonons' mean energy is 85 meV, and so the Huang–Rhys factor is 7.1. That makes the band 0.53 eV wide at half its height in the cold, and 0.55 eV at 300 K. The two states' parabolas cross 2.1 eV up, which is the classical barrier to capture without light. Any error in HSE06's gap passes into these energies. Stiff modes rule the phonons' mean energy, so the Huang–Rhys factor is a lower bound. The hole is taken from its band's edge, though by this method it first traps itself in this crystal, by 0.73 eV, which would lower the zero-phonon line by as much. In our tests in GaN, this method's emission peaks were 0.15 to 0.9 eV too low.", "At a charge of −1 the extra electrons spread widely from each of the search's usual starting structures that settled in PBEsol, whose conduction band lies too low. So three distorted starting structures were relaxed again at a k-point where that band lies 0.38 eV higher. None gave a settled structure with those electrons localised in the gap. A DX centre isn't ruled out.", "Cl₂ and O₂ are taken as no richer than at 1000 K and 1 bar, and all else is at 0 K. With the Fermi level less than 1.54 eV above the valence-band top its energy is below zero, so it would form until it had pushed the Fermi level back. The supercell's shape and volume were held, and the strain around this Cl reaches its images, so the formation energies may be too high or too low.", "Another form of this crystal is 4 meV per atom lower, so this one may be unstable to a distortion that this supercell can't hold."]}, "run_times": {"this_property": ["Our DFT code, r²SCAN single point, 2 runs (56 atoms): 33 s (16 k-points) and 87 s (56 k-points) on 16 vCPUs (Intel Xeon).", "Our DFT code, HSE06 single point with band energies (56 atoms, 10 k-points, bands at 3 k-points): 11 min on 32 vCPUs (Intel Xeon).", "Our DFT code, r²SCAN single point with band energies (56 atoms, 24 k-points, bands at 4 k-points): 13 s on 16 vCPUs (AMD EPYC).", "Our DFT code, r²SCAN DFPT Γ-point phonons, permittivity and Born charges with their ground state (56 atoms, 24 k-points, further k-points of its own for the field's response): 20 min on 16 vCPUs (AMD EPYC).", "pydefect, finite-size charge corrections, 15 runs: 3 to 8 s each on 4 vCPUs, summing to 62 s.", "Our DFT code, r²SCAN single point, 3 runs (168 atoms, 1 k-point): from 2.0 min to 4.9 min (charged cell) on 4 vCPUs (Intel Xeon), summing to 11 min.", "Our DFT code, r²SCAN single point with band energies (56 atoms, 24 k-points, bands at 13 k-points): 4.7 min on 4 vCPUs (Intel Xeon).", "Its runs, timed or not, include those on the perfect crystal, and any on an element, but not those behind its hull of competing phases."]}}